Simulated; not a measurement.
{"formula": "Cr4Mn", "space_group": "I4/m", "property": "Bader charges", "method": {"name": "r²SCAN, with Bader's analysis of the density", "program": "our DFT code", "known_error": "In our tests on over 100 crystals, our DFT code's and VASP's mean charges of an element differed by 0.01 e in the median, and by about 0.3 e at most, in perchlorates, where our DFT code's match a calculation with all the electrons."}, "notes": ["A Bader charge is not an oxidation state: in a salt it's usually smaller, and in an alloy it also counts how the atoms share the space.", "Our own script averages the atoms' charges, and gives any maximum of the density on a bond between two like atoms of a non-metal or metalloid to those atoms.", "Electrons between the atoms, as in an electride, count as an atom's unless the density has a maximum there.", "The remaining notes are on the crystal's structure and ground state.", "r²SCAN puts the magnetic metals Cr, Fe and Co too low in energy beside many of their compounds, so one that has been made can seem unstable, most of all where that element is among its competing phases.", "r²SCAN can give a metal moments that are too large, or that the real one lacks, and can choose the wrong order.", "r²SCAN's large moments on Cr made several metals' volumes over 5% too large in our tests."], "values": {"mean_charges_e": {"Cr": 0.03, "Mn": -0.12}, "mean_basin_volumes_Å3": {"Cr": 13.4, "Mn": 13.7}}, "structure": {"cell": {"a": 6.713, "c": 2.981}, "sites": [["Cr", "8h", 0.1987, 0.4001, 0], ["Mn", "2a", 0, 0, 0]], "relaxed_in": "r²SCAN", "starting_structure": "a calculated one from the Alexandria database"}, "ground_state": {"method": "r²SCAN", "program": "our DFT code", "energy_above_hull_meV_per_atom": 35, "magnetic_order": "antiferromagnetic"}, "run_times": {"this_property": ["Our DFT code, r²SCAN single point with Bader charges (10 atoms, 640 k-points, spin-polarised): 35 s on 16 vCPUs (AMD EPYC)."]}}